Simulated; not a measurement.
{"formula": "Na2Ti2Sb2O", "space_group": "I4/mmm", "property": "relaxed structure and ground state", "method": {"name": "vdW-DF3-opt2", "program": "VASP 6.6.1", "in_general": "The crystal is relaxed with density functional theory in VASP, a plane-wave PAW code, using vdW-DF3-opt2, a nonlocal van der Waals functional, with spin. DFT starts from a learned potential's guess (PET-MAD or PET-OMat) where that lies near the starting structure, and from the starting structure too where the guess goes far. A few collinear magnetic orders are tried wherever a moment survives, and the relaxation keeps the starting symmetry unless such an order lowers it. All this is at 0 K, for perfectly ordered crystals, without zero-point energy, spin–orbit coupling or a Hubbard U. VASP gives the energies, forces and stresses, and our own optimiser moves the atoms and the cell, with the stress corrected for the finite cutoff."}, "structure": {"cell": {"a": 4.11, "c": 16.635}, "sites": [["Na", "4e", 0, 0, 0.1836], ["Ti", "4c", 0, 0.5, 0], ["Sb", "4e", 0, 0, 0.3782], ["O", "2a", 0, 0, 0]], "relaxed_in": "vdW-DF3-opt2", "starting_structure": "a measured one from the Crystallography Open Database", "before_relaxation": {"space_group": "I4/mmm", "cell": {"a": 4.153, "c": 16.56}, "sites": [["Na", "4e", 0, 0, 0.1812], ["Ti", "4c", 0, 0.5, 0], ["Sb", "4e", 0, 0, 0.3785], ["O", "2a", 0, 0, 0]]}}, "values": {"volume_Å3_per_atom": 20.07, "density_g_per_cm3": 4.74, "formation_energy_eV_per_atom": -1.153, "band_gap_eV": 0.0, "magnetic_order": "none"}, "measured": ["Measured at an unlisted temperature: a = 4.153 Å and c = 16.560 Å (Ozawa et al., Journal of Solid State Chemistry 153, 275, 2000; COD 1521710). The relaxed volume is 1.6% smaller. In the measured cell, the relaxed fractional coordinates put every atom within 0.04 Å of its measured place."], "notes_on_the_results": {"notes": ["Relaxed Na₂Ti₂Sb₂O: space group I4/mmm, 7 atoms in the primitive cell, 20.07 Å³ per atom, 4.74 g/cm³", "Neighbours: Na has 1 O at 3.05 Å and 5 Sb (4 at 3.08 and 1 at 3.24 Å). Ti has 2 O at 2.06 Å (180° apart), 4 Sb at 2.89 Å and 4 Ti at 2.91 Å. Sb has 4 Ti at 2.89 Å and 5 Na (4 at 3.08 and 1 at 3.24 Å). O has 4 Ti at 2.06 Å and 2 Na at 3.05 Å [OTi₄ square]. The shortest Na–Na distance is 3.65 Å and Na–Ti 3.68 Å.", "Formation energy: −1.153 eV per atom, from bcc Na (space group Im-3m), ω-Ti (space group P6/mmm; vdW-DF3-opt2 puts this form 12 meV per atom lower than hcp Ti), rhombohedral Sb (space group R-3m) and O₂ molecules.", "Magnetism: no moments. The relaxation ended with a net 0.12 μB in its cell of 7 atoms, which counts as only a trace, so the final run had no spin.", "Band gap (vdW-DF3-opt2): none, so it is a metal. The density of states at the Fermi level, averaged over about 0.1 eV, is 0.62 per eV per atom."]}, "run_times": {"this_calculation": ["VASP, vdW-DF3-opt2 single point, 2 runs (7 atoms): 45 s (36 k-points, spin-polarised, light settings) and 90 s (400 k-points) on 16 vCPUs (AMD EPYC).", "The learned potential PET-OMat, finite-difference Hessian to precondition DFT's relaxation (7 atoms): 11 s on 4 vCPUs (AMD EPYC).", "VASP, vdW-DF3-opt2 relaxation (7 atoms, 147 k-points, spin-polarised, 4 steps): 3.8 min on 16 vCPUs (Intel Xeon).", "VASP, vdW-DF3-opt2 single point with band energies (7 atoms, 400 k-points, bands at 87 k-points): 2.3 min on 16 vCPUs (Intel Xeon).", "Together these used 2.2 vCPU-hours."]}}